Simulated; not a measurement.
{"formula": "Na4GeO4", "space_group": "P-1", "property": "elastic stiffness", "method": {"name": "r²SCAN, from the stresses under strains of about 1% with the atoms relaxed, at 0 K", "program": "dft", "known_error": "In our tests of r²SCAN on semiconductors and insulators without moments, the bulk modulus was typically 6% from the measured one (167 crystals), and the shear modulus 4%, mostly too high (57)."}, "notes": ["The constants are the independent ones, in Voigt's notation, with x along a and y in the plane of a and b.", "The first three moduli are a polycrystal's, as Hill's means of Reuss's and Voigt's bounds, and they give the sound speeds and the Debye temperature. The hydrostatic bulk modulus is a single crystal's, in the limit of zero pressure. The minimum conductivity is Cahill's estimate of what vibrations alone would carry in the same solid fully disordered, at high temperature, and isn't the crystal's.", "An elastically stable crystal can still have unstable vibrations.", "The remaining notes are on the crystal's structure and ground state.", "The gap in r²SCAN is typically 20 to 30% too narrow, by our tests."], "values": {"bulk_modulus_GPa": 60.4, "shear_modulus_GPa": 31.8, "young_modulus_GPa": 81.1, "poisson_ratio": 0.28, "elastically_stable": true, "elastic_constants_GPa": {"C11": 110, "C12": 35.3, "C13": 42.2, "C22": 110, "C23": 37.0, "C33": 100, "C44": 30.0, "C55": 29.8, "C66": 34.9, "C14": 2.3, "C15": 8.4, "C16": -0.3, "C24": 9.0, "C25": -0.3, "C26": 2.6, "C34": 5.2, "C35": -7.6, "C36": 0.7, "C45": 2.4, "C46": 0.2, "C56": 0.9}, "density_g_per_cm3": 3.14, "hydrostatic_bulk_modulus_GPa": 59.9, "bulk_modulus_bounds_GPa": [59.9, 61.0], "shear_modulus_bounds_GPa": [30.9, 32.6], "universal_anisotropy_index": 0.29, "bulk_over_shear_modulus": 1.9, "young_moduli_along_x_y_z_GPa": [83.4, 90.3, 74.4], "linear_compressibilities_along_x_y_z_per_TPa": [5.01, 5.75, 5.96], "longitudinal_sound_speed_km_per_s": 5.72, "transverse_sound_speed_km_per_s": 3.18, "mean_sound_speed_km_per_s": 3.54, "debye_temperature_K": 444, "minimum_lattice_thermal_conductivity_W_per_m_K": 1.2}, "structure": {"cell": {"a": 5.664, "b": 5.673, "c": 8.563, "alpha": 81.3, "beta": 71.41, "gamma": 68.08}, "sites": [["Na", "2i", 0.0197, 0.2661, 0.4353], ["Na", "2i", 0.1065, 0.7288, 0.1792], ["Na", "2i", 0.2593, 0.2432, 0.013], ["Na", "2i", 0.4483, 0.2399, 0.6038], ["Ge", "2i", 0.343, 0.721, 0.755], ["O", "2i", 0.1401, 0.5305, 0.8047], ["O", "2i", 0.2042, 0.9741, 0.6239], ["O", "2i", 0.3373, 0.4702, 0.3613], ["O", "2i", 0.3518, 0.846, 0.9273]], "relaxed_in": "r²SCAN", "starting_structure": "a calculated one from the Materials Project"}, "ground_state": {"method": "r²SCAN", "program": "dft", "energy_above_hull_meV_per_atom": 0, "magnetic_order": "none"}, "run_times": {"this_property": ["r²SCAN relaxation in a fixed cell for the elastic constants, 13 runs (18 atoms, 75 k-points): from 11 s to 23 s (both of those: 4 steps) on 16 vCPUs (AMD EPYC), summing to 3.4 min."]}}